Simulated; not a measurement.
{"formula": "CaCuSb", "space_group": "P6_3/mmc", "property": "electron–phonon coupling and superconductivity", "method": {"name": "An attempt at harmonic phonons and their coupling to the electrons by linear response in PBEsol, with spin–orbit coupling, and then at the isotropic Eliashberg equations, with an assumed μ* of 0.13, the conventional value (arXiv:cond-mat/9604124), which we take at the phonons' root mean square energy", "program": "dft"}, "notes": ["The second relaxation has no spin–orbit coupling.", "It's in PBEsol since the DFT code's linear response in r²SCAN doesn't take spin–orbit coupling."], "caution": "Some of these results are doubtful; see the notes after them.", "values": {"electron_phonon_coupling_lambda": null, "superconducting_temperature_K": null}, "structure": {"cell": {"a": 4.432, "c": 8.241}, "sites": [["Ca", "2a", 0, 0, 0], ["Cu", "2c", "1/3", "2/3", 0.25], ["Sb", "2d", "1/3", "2/3", 0.75]], "relaxed_in": "r²SCAN", "starting_structure": "a measured one from the Crystallography Open Database"}, "ground_state": {"method": "r²SCAN", "program": "dft", "energy_above_hull_meV_per_atom": 0, "magnetic_order": "none"}, "notes_on_the_results": {"notes": ["No value is given. It is a semimetal or a poor metal, with a plasma energy of 1.1 eV in PBEsol, whose few carriers depend too much on the functional and the mesh.", "The run for the linear response has 3.4 times as many states at the Fermi level as the ground state's, so its coupling could be that of another state. Relaxed again, its volume is 3.6% smaller. The run's numbers follow all the same. They may be far off.", "The DFT code relaxed the crystal again in PBEsol, where its volume is 3.6% smaller. Linear response gave its harmonic phonons and their coupling to the electrons, with spin–orbit coupling, on a mesh that stands for a supercell 13 Å wide. The electrons' smearing of 0.4 eV, with which the phonons were calculated, can hide a weak charge-density wave. For the sums over the Fermi surface, the phonons and their coupling were interpolated onto a much denser mesh.", "Coupling: λ = 0.06, with 0.08 states per eV per atom at PBEsol's Fermi level. The phonons that couple have a logarithmic mean of 9.8 meV and a root mean square of 14.6 meV, so λ⟨ω²⟩ = 12 meV². That product goes inversely as the mass of the atoms that move, so it weighs light atoms most, and compares the strength of scattering only between crystals of like masses. The highest phonon is 27.6 meV.", "Phonons under 9.1 meV give half of λ. By wavevector, the 5% of the zone that couples most strongly gives half. The three lowest of the 18 branches give 41%. By the atoms that move, Ca gives 0.01, Cu gives 0.02 and Sb gives 0.03.", "Transition: the isotropic Eliashberg equations give none down to 0.1 K with an assumed repulsion of μ* = 0.13, or even 0.10.", "The coupling makes the electrons 1 + λ = 1.06 times as heavy, and with that their heat capacity over the temperature is γ = 0.63 mJ/(mol K²) per formula unit. The bands alone give a plasma energy of E = 1.1 eV and a Fermi speed of v = 0.35 × 10⁶ m/s, in the mean over directions. With no isotropic transition, no gap, penetration depth or coherence length is given.", "With an eighth of the points on the mesh for the Fermi surface, λ comes out 71% higher. The density of states on the mesh for the Fermi surface is 26% below the converged one, so λ is probably about as much too low. The figure that is given for the states at the Fermi level is the converged one, and not the mesh's. The phonons' own mesh wasn't refined. At q = (0.5, 0, 0) and q = (0.5, 0, 0.5) in the reciprocal axes of the cell that is given, where a distortion would double the primitive cell, the phonons are merely interpolated, so an instability there could be missed.", "The remaining notes are on the crystal's structure and ground state.", "The ground state's bands, in r²SCAN, touch or overlap only slightly, and that functional can close a real gap.", "Spin–orbit coupling takes the ground state's density of states at the Fermi level from 0.02 to 0.06 per eV per atom."], "on_the_method": {"known_error": "In our tests on 11 heavy superconductors it gave 0.4 to 3.4 times the measured transition temperatures, and typically 0.8 times. Those runs had passed the checks that this one failed."}}, "run_times": {"this_property": ["PBEsol single point, 2 runs (6 atoms): 6 s (75 k-points) and 11 s (726 k-points) on 4 vCPUs (AMD EPYC).", "PBEsol relaxation (6 atoms, 405 k-points, 4 steps): 14 s on 4 vCPUs (AMD EPYC).", "PBEsol+SOC DFPT electron–phonon coupling with its ground state, Boltzmann resistivity and Eliashberg equations (6 atoms, 486 k-points, 18-point q-mesh, 3,888-point fine k- and q-mesh): 44 min on 60 vCPUs (AMD EPYC).", "Together these used 44 vCPU-hours."]}}